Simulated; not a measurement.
{"series": "Hf(CH3)2(Cp)* → Hf(CH3)2* + (Cp)* (Cp is cyclopentadienyl, C5H5), on the clean faces of conductors", "what_changes": "the face", "about": "These values are gathered from the members' own records, and the series may have further members that aren't given here. A pair of members is compared in the methods that have both. The methods disagree on it if two put it in opposite orders, each by more than any stated margin, and it's otherwise too close to tell if one is within that margin. Signs are counted likewise. A percentage is null where the mean size is within the margin. Agreement between methods doesn't show that they're right.", "quantities": [{"quantity": "the reaction's energy, in eV", "methods_and_checks": ["Plane-wave PAW DFT. rev-vdW-DF2 made the structures and vibrations, from starts that learned potentials proposed, and r²SCAN+rVV10, optB88-vdW and RPBE are single points on those structures. optB88-vdW is close kin to rev-vdW-DF2, so their agreement shows little, and RPBE has no dispersion, so it binds large fragments too weakly. A star marks what is adsorbed. Each fragment is alone in its cell on a clean face, where a film that grows is crowded and rough. Energies are electronic, with no zero-point energy unless they say so. Against 9 binding energies of H, O and small molecules on Ru, Rh and Ir, derived from measurements, the mean absolute error was 0.33 eV (29% of the mean size) in rev-vdW-DF2, 0.49 (43%) in r²SCAN+rVV10, 0.33 (29%) in optB88-vdW and 0.29 (25%) in RPBE. In rev-vdW-DF2, all of them were too strong. RPBE's error is mostly that of NH₃ and two alkanes, which it binds too weakly or not at all. In rev-vdW-DF2, 7 differences between them of over 0.2 eV (0.61 on average) were 25% off, and 100% had the right sign. So rev-vdW-DF2 missed our pass mark (0.2 eV and 25%, with differences under 50% off and 85% right in sign). Trends between faces are barely tested. No measured case had a halogen, a precursor or a large ligand, or was on Mo or a compound. In all 26 whole reactions that were checked against tabulated enthalpies (of metal halides, carbonyls and RuO₄), all four methods put the way from the gaseous precursor to the film too far uphill, by a mean 1.6 to 1.9 eV a molecule (47% to 57% of the mean size). Their spread doesn't show this error, and how it's shared among the steps is unknown."], "members": [{"member": "HfN(100)", "rev-vdW-DF2": 0.58, "r²SCAN+rVV10": 0.49, "optB88-vdW": 0.48, "RPBE": 0.73}, {"member": "HfSi(210)", "rev-vdW-DF2": 0.79, "r²SCAN+rVV10": 0.98, "optB88-vdW": 0.79, "RPBE": 0.76}]}, {"quantity": "the barrier, as the rise from the reactants to the highest of them, the top and the products, in eV"}]}